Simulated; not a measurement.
{"material": "amorphous Lu₂Ti₂O₇ on GaN", "family": "amorphous insulators on GaN and silicon carbide", "design": {"channel": "GaN", "host": "Lu", "guest": "Ti", "share": 0.5, "nitrogen": 0}, "what": "one periodic stack of amorphous Lu₂Ti₂O₇ and GaN(0001), with two interfaces", "formula": "Ga120Lu20Ti20H18N120O79", "method": "Quenched from the melt with the learned potential PET-MAD, and partly relaxed in r²SCAN with the channel's inner planes held. The barriers use this stack's line-up, HSE06 edges for the channel, and dielectric-dependent PBE0 edges for the vibrating glass. The channel is two mirrored halves, whose backs are capped with hydrogen and face each other across a gap.", "check_against_measurements": {"summary": "Barriers for holes were compared with 18 photoemission values from three groups, mostly of simple oxides on GaN. A change of insulator within one group's values was 0.63 eV off, against 1.03 eV for predicting no change, but among the metal oxides alone it was hardly better than predicting no change. Barriers for electrons failed the same check (1.6 eV off, no better than no change), and oxynitrides, the interface's own dipole and the other properties are unchecked.", "properties": {"barrier for holes": {"bar": "missed, with an error in a change of 0.63 eV, where 0.5 was allowed and predicting no change gives 1.03", "least_change_taken_as_resolved": "0.65 eV"}}, "failed": {"barrier for electrons": "an error in a change of 1.63 eV, against a bar of 0.50 and 1.60 for predicting no change"}}, "known_limit": "Against 12 measured cases on GaN and SiC, ten of this method's conduction edges were within about 0.8 eV, as often high as low. MgO's was about 3 eV too low, and that of an oxide of Al and Ti 1.5 eV too high. So a change in the barrier for electrons between insulators was no better than predicting none.", "caveats": ["By our own rule, a cell is partly crystallised if its cations' strongest Bragg peak is over half a perfect crystal's. Glassy ones have 0.15 to 0.4 of it, and some lie between.", "The hybrid's gaps of these glasses can miss those of real films by about 2 eV either way. Silica's is 9.9 eV against a measured 8.9 (Afanas'ev and Stesmans, 2000), and MgO's barriers on GaN are 2.3 eV for holes and 0.1 for electrons, against a measured 1.2 and 2.8 (Supardan and colleagues, 2019)."], "against_photoemission": "This very pair wasn't compared. In the check's TiO₂ on GaN, the insulator's conduction edge over the channel's valence edge is 0.53 eV above one group's measured value, and the barrier for holes is 0.34 eV above one group's measured value. This design may miss by another amount.", "quench_ps": 13.8, "partly_crystallised": false, "strongest_bragg_peak_of_the_cations": 0.268, "barriers_ev": {"electrons": 1.345, "holes": 0.65}, "r2scan_gap_at_one_k_point_ev": 2.388, "largest_force_left_ev_angstrom": 0.036, "structure_from_learned_potential": {"lattice_angstrom": [[9.567, 5.524, 0.0], [-9.567, 5.524, 0.0], [0.0, 0.0, 45.216]], "sites_fractional": [["Ga", 0.0026, 0.5044, 0.6185], ["Ga", 0.1657, 0.837, 0.6218], ["Ga", 0.003, 0.0066, 0.62], ["Ga", 0.1691, 0.3396, 0.6186], ["Ga", 0.3352, 0.674, 0.6201], ["Ga", 0.3347, 0.1727, 0.6216], ["Ga", 0.5016, 0.5047, 0.6192], ["Ga", 0.6699, 0.8379, 0.6196], ["Ga", 0.4966, 0.0014, 0.6231], ["Ga", 0.6683, 0.3358, 0.6208], ["Ga", 0.8366, 0.6694, 0.6196], ["Ga", 0.8345, 0.1729, 0.6201], ["N", 0.1682, 0.6732, 0.6058], ["N", 0.332, 0.0041, 0.6076], ["N", 0.1714, 0.1736, 0.6058], ["N", 0.3366, 0.5077, 0.6058], ["N", 0.5025, 0.8395, 0.607], ["N", 0.5023, 0.3367, 0.6068], ["N", 0.6696, 0.6694, 0.6057], ["N", 0.8355, 0.0064, 0.6064], ["N", 0.6635, 0.166, 0.6072], ["N", 0.8331, 0.5013, 0.6059], ["N", 0.0009, 0.8378, 0.6064], ["N", 0.0016, 0.3373, 0.6052], ["Ga", 0.167, 0.668, 0.5629], ["Ga", 0.3332, 0.0005, 0.5639], ["Ga", 0.1678, 0.1674, 0.5629], ["Ga", 0.3338, 0.5013, 0.5628], ["Ga", 0.5003, 0.8347, 0.5635], ["Ga", 0.5002, 0.3333, 0.5633], ["Ga", 0.6672, 0.6669, 0.5628], ["Ga", 0.8339, 0.0011, 0.5631], ["Ga", 0.6657, 0.1659, 0.5636], ["Ga", 0.8328, 0.4999, 0.5628], ["Ga", 0.0005, 0.8339, 0.5632], ["Ga", 1.0, 0.3335, 0.5625], ["N", 0.0, 0.5, 0.5489], ["N", 0.1667, 0.8333, 0.5489], ["N", 0.0, 0.0, 0.5489], ["N", 0.1667, 0.3333, 0.5489], ["N", 0.3333, 0.6667, 0.5489], ["N", 0.3333, 0.1667, 0.5489], ["N", 0.5, 0.5, 0.5489], ["N", 0.6667, 0.8333, 0.5489], ["N", 0.5, 0.0, 0.5489], ["N", 0.6667, 0.3333, 0.5489], ["N", 0.8333, 0.6667, 0.5489], ["N", 0.8333, 0.1667, 0.5489], ["Ga", 0.0, 0.5, 0.5056], ["Ga", 0.1667, 0.8333, 0.5056], ["Ga", 0.0, 0.0, 0.5056], ["Ga", 0.1667, 0.3333, 0.5056], ["Ga", 0.3333, 0.6667, 0.5056], ["Ga", 0.3333, 0.1667, 0.5056], ["Ga", 0.5, 0.5, 0.5056], ["Ga", 0.6667, 0.8333, 0.5056], ["Ga", 0.5, 0.0, 0.5056], ["Ga", 0.6667, 0.3333, 0.5056], ["Ga", 0.8333, 0.6667, 0.5056], ["Ga", 0.8333, 0.1667, 0.5056], ["N", 0.1667, 0.6667, 0.4915], ["N", 0.3333, 1.0, 0.4915], ["N", 0.1667, 0.1667, 0.4915], ["N", 0.3333, 0.5, 0.4915], ["N", 0.5, 0.8333, 0.4915], ["N", 0.5, 0.3333, 0.4915], ["N", 0.6667, 0.6667, 0.4915], ["N", 0.8333, 1.0, 0.4915], ["N", 0.6667, 0.1667, 0.4915], ["N", 0.8333, 0.5, 0.4915], ["N", 0.0, 0.8333, 0.4915], ["N", 1.0, 0.3333, 0.4915], ["Ga", 0.1667, 0.6667, 0.4482], ["Ga", 0.3333, 1.0, 0.4482], ["Ga", 0.1667, 0.1667, 0.4482], ["Ga", 0.3333, 0.5, 0.4482], ["Ga", 0.5, 0.8333, 0.4482], ["Ga", 0.5, 0.3333, 0.4482], ["Ga", 0.6667, 0.6667, 0.4482], ["Ga", 0.8333, 1.0, 0.4482], ["Ga", 0.6667, 0.1667, 0.4482], ["Ga", 0.8333, 0.5, 0.4482], ["Ga", 0.0, 0.8333, 0.4482], ["Ga", 1.0, 0.3333, 0.4482], ["N", 0.0, 0.5, 0.434], ["N", 0.1667, 0.8333, 0.434], ["N", 0.0, 0.0, 0.434], ["N", 0.1667, 0.3333, 0.434], ["N", 0.3333, 0.6667, 0.434], ["N", 0.3333, 0.1667, 0.434], ["N", 0.5, 0.5, 0.434], ["N", 0.6667, 0.8333, 0.434], ["N", 0.5, 0.0, 0.434], ["N", 0.6667, 0.3333, 0.434], ["N", 0.8333, 0.6667, 0.434], ["N", 0.8333, 0.1667, 0.434], ["Ga", 0.0, 0.5, 0.3908], ["Ga", 0.1667, 0.8333, 0.3908], ["Ga", 0.0, 0.0, 0.3908], ["Ga", 0.1667, 0.3333, 0.3908], ["Ga", 0.3333, 0.6667, 0.3908], ["Ga", 0.3333, 0.1667, 0.3908], ["Ga", 0.5, 0.5, 0.3908], ["Ga", 0.6667, 0.8333, 0.3908], ["Ga", 0.5, 0.0, 0.3908], ["Ga", 0.6667, 0.3333, 0.3908], ["Ga", 0.8333, 0.6667, 0.3908], ["Ga", 0.8333, 0.1667, 0.3908], ["N", 0.1667, 0.6667, 0.3766], ["N", 0.3333, 1.0, 0.3766], ["N", 0.1667, 0.1667, 0.3766], ["N", 0.3333, 0.5, 0.3766], ["N", 0.5, 0.8333, 0.3766], ["N", 0.5, 0.3333, 0.3766], ["N", 0.6667, 0.6667, 0.3766], ["N", 0.8333, 1.0, 0.3766], ["N", 0.6667, 0.1667, 0.3766], ["N", 0.8333, 0.5, 0.3766], ["N", 0.0, 0.8333, 0.3766], ["N", 1.0, 0.3333, 0.3766], ["H", 0.3333, 1.0, 0.354], ["H", 0.1667, 0.1667, 0.354], ["H", 0.3333, 0.5, 0.354], ["H", 0.5, 0.8333, 0.354], ["H", 0.6667, 0.6667, 0.354], ["H", 0.6667, 0.1667, 0.354], ["H", 0.8333, 0.5, 0.354], ["H", 0.0, 0.8333, 0.354], ["H", 1.0, 0.3333, 0.354], ["Ga", 0.0034, 0.5008, 0.0002], ["Ga", 0.1694, 0.8344, 0.9994], ["Ga", 0.994, 0.0024, 0.9977], ["Ga", 0.1687, 0.335, 0.9969], ["Ga", 0.333, 0.6671, 0.9994], ["Ga", 0.326, 0.1625, 0.0012], ["Ga", 0.4988, 0.4997, 0.9992], ["Ga", 0.6656, 0.834, 0.9991], ["Ga", 0.4996, 0.9999, 0.0019], ["Ga", 0.6581, 0.3263, 0.0006], ["Ga", 0.8328, 0.6672, 0.007], ["Ga", 0.8326, 0.1678, 0.001], ["N", 0.1666, 0.6669, 0.0142], ["N", 0.3306, 0.9984, 0.0151], ["N", 0.1612, 0.1647, 0.0138], ["N", 0.3347, 0.5022, 0.0133], ["N", 0.4985, 0.8318, 0.014], ["N", 0.4951, 0.3321, 0.014], ["N", 0.6659, 0.6673, 0.0145], ["N", 0.8299, 0.9991, 0.0143], ["N", 0.6663, 0.1675, 0.0155], ["N", 0.8307, 0.4969, 0.0126], ["N", 0.0007, 0.8362, 0.0126], ["N", 0.0022, 0.3348, 0.0137], ["Ga", 0.1676, 0.6669, 0.0574], ["Ga", 0.3331, 0.0, 0.0579], ["Ga", 0.1657, 0.1668, 0.0569], ["Ga", 0.3328, 0.4998, 0.0567], ["Ga", 0.4997, 0.8327, 0.0573], ["Ga", 0.4991, 0.3334, 0.0574], ["Ga", 0.6647, 0.6669, 0.0582], ["Ga", 0.8331, 0.9998, 0.0572], ["Ga", 0.6669, 0.1666, 0.0581], ["Ga", 0.8333, 0.4978, 0.0579], ["Ga", 0.0024, 0.8364, 0.0576], ["Ga", 0.0012, 0.3331, 0.057], ["N", 0.0, 0.5, 0.0716], ["N", 0.1667, 0.8333, 0.0716], ["N", 0.0, 0.0, 0.0716], ["N", 0.1667, 0.3333, 0.0716], ["N", 0.3333, 0.6667, 0.0716], ["N", 0.3333, 0.1667, 0.0716], ["N", 0.5, 0.5, 0.0716], ["N", 0.6667, 0.8333, 0.0716], ["N", 0.5, 0.0, 0.0716], ["N", 0.6667, 0.3333, 0.0716], ["N", 0.8333, 0.6667, 0.0716], ["N", 0.8333, 0.1667, 0.0716], ["Ga", 0.0, 0.5, 0.1149], ["Ga", 0.1667, 0.8333, 0.1149], ["Ga", 0.0, 0.0, 0.1149], ["Ga", 0.1667, 0.3333, 0.1149], ["Ga", 0.3333, 0.6667, 0.1149], ["Ga", 0.3333, 0.1667, 0.1149], ["Ga", 0.5, 0.5, 0.1149], ["Ga", 0.6667, 0.8333, 0.1149], ["Ga", 0.5, 0.0, 0.1149], ["Ga", 0.6667, 0.3333, 0.1149], ["Ga", 0.8333, 0.6667, 0.1149], ["Ga", 0.8333, 0.1667, 0.1149], ["N", 0.1667, 0.6667, 0.129], ["N", 0.3333, 1.0, 0.129], ["N", 0.1667, 0.1667, 0.129], ["N", 0.3333, 0.5, 0.129], ["N", 0.5, 0.8333, 0.129], ["N", 0.5, 0.3333, 0.129], ["N", 0.6667, 0.6667, 0.129], ["N", 0.8333, 1.0, 0.129], ["N", 0.6667, 0.1667, 0.129], ["N", 0.8333, 0.5, 0.129], ["N", 0.0, 0.8333, 0.129], ["N", 1.0, 0.3333, 0.129], ["Ga", 0.1667, 0.6667, 0.1723], ["Ga", 0.3333, 1.0, 0.1723], ["Ga", 0.1667, 0.1667, 0.1723], ["Ga", 0.3333, 0.5, 0.1723], ["Ga", 0.5, 0.8333, 0.1723], ["Ga", 0.5, 0.3333, 0.1723], ["Ga", 0.6667, 0.6667, 0.1723], ["Ga", 0.8333, 1.0, 0.1723], ["Ga", 0.6667, 0.1667, 0.1723], ["Ga", 0.8333, 0.5, 0.1723], ["Ga", 0.0, 0.8333, 0.1723], ["Ga", 1.0, 0.3333, 0.1723], ["N", 0.0, 0.5, 0.1865], ["N", 0.1667, 0.8333, 0.1865], ["N", 0.0, 0.0, 0.1865], ["N", 0.1667, 0.3333, 0.1865], ["N", 0.3333, 0.6667, 0.1865], ["N", 0.3333, 0.1667, 0.1865], ["N", 0.5, 0.5, 0.1865], ["N", 0.6667, 0.8333, 0.1865], ["N", 0.5, 0.0, 0.1865], ["N", 0.6667, 0.3333, 0.1865], ["N", 0.8333, 0.6667, 0.1865], ["N", 0.8333, 0.1667, 0.1865], ["Ga", 0.0, 0.5, 0.2298], ["Ga", 0.1667, 0.8333, 0.2298], ["Ga", 0.0, 0.0, 0.2298], ["Ga", 0.1667, 0.3333, 0.2298], ["Ga", 0.3333, 0.6667, 0.2298], ["Ga", 0.3333, 0.1667, 0.2298], ["Ga", 0.5, 0.5, 0.2298], ["Ga", 0.6667, 0.8333, 0.2298], ["Ga", 0.5, 0.0, 0.2298], ["Ga", 0.6667, 0.3333, 0.2298], ["Ga", 0.8333, 0.6667, 0.2298], ["Ga", 0.8333, 0.1667, 0.2298], ["N", 0.1667, 0.6667, 0.2439], ["N", 0.3333, 1.0, 0.2439], ["N", 0.1667, 0.1667, 0.2439], ["N", 0.3333, 0.5, 0.2439], ["N", 0.5, 0.8333, 0.2439], ["N", 0.5, 0.3333, 0.2439], ["N", 0.6667, 0.6667, 0.2439], ["N", 0.8333, 1.0, 0.2439], ["N", 0.6667, 0.1667, 0.2439], ["N", 0.8333, 0.5, 0.2439], ["N", 0.0, 0.8333, 0.2439], ["N", 1.0, 0.3333, 0.2439], ["H", 0.3333, 1.0, 0.2665], ["H", 0.1667, 0.1667, 0.2665], ["H", 0.3333, 0.5, 0.2665], ["H", 0.5, 0.8333, 0.2665], ["H", 0.6667, 0.6667, 0.2665], ["H", 0.6667, 0.1667, 0.2665], ["H", 0.8333, 0.5, 0.2665], ["H", 0.0, 0.8333, 0.2665], ["H", 1.0, 0.3333, 0.2665], ["O", 0.8365, 0.6631, 0.6614], ["O", 0.6037, 0.1026, 0.7968], ["O", 0.1733, 0.8112, 0.9589], ["O", 0.0973, 0.0163, 0.764], ["O", 0.8273, 0.321, 0.7746], ["O", 0.7268, 0.2288, 0.7135], ["O", 0.6094, 0.5998, 0.9045], ["O", 0.3154, 0.1364, 0.9599], ["O", 0.5988, 0.886, 0.9038], ["Ti", 0.8715, 0.7654, 0.8374], ["Lu", 0.8315, 0.3421, 0.935], ["O", 0.2069, 0.2262, 0.7084], ["Ti", 0.3902, 0.3307, 0.8112], ["O", 0.4848, 0.3024, 0.9145], ["O", 0.4439, 0.3624, 0.8504], ["Lu", 0.7978, 0.0147, 0.9324], ["O", 0.0206, 0.7854, 0.9045], ["Lu", 0.0956, 0.05, 0.8116], ["Ti", 0.3632, 0.3545, 0.6862], ["O", 0.0023, 0.511, 0.6594], ["O", 0.031, 0.382, 0.7052], ["O", 0.2626, 0.6479, 0.8313], ["Lu", 0.9253, 0.5864, 0.8822], ["Ti", 0.5596, 0.374, 0.7565], ["Lu", 0.726, 0.3165, 0.8207], ["O", 0.3893, 0.597, 0.8822], ["O", 0.7152, 0.7896, 0.8365], ["O", 0.2, 0.2773, 0.8097], ["O", 0.9455, 0.4687, 0.8245], ["Ti", 0.6122, 0.4719, 0.929], ["O", 0.9389, 0.4041, 0.8935], ["Lu", 0.2392, 0.3815, 0.7473], ["O", 0.1678, 0.5083, 0.7789], ["O", 0.1126, 0.3756, 0.8579], ["Ti", 0.6853, 0.165, 0.758], ["O", 0.1654, 0.6633, 0.7049], ["O", 0.2979, 0.9651, 0.8554], ["O", 0.5251, 0.1856, 0.7474], ["Lu", 0.5601, 0.5883, 0.8572], ["O", 0.9747, 0.011, 0.9574], ["O", 0.6809, 0.3234, 0.6621], ["O", 0.0226, 0.6574, 0.7645], ["Lu", 0.5133, 0.1746, 0.6945], ["O", 0.7453, 0.1562, 0.9013], ["O", 0.1767, 0.6499, 0.8992], ["Ti", 0.9269, 0.0466, 0.7561], ["O", 0.1926, 0.336, 0.9578], ["O", 0.6344, 0.3078, 0.959], ["O", 0.9248, 0.0797, 0.8013], ["Lu", 0.501, 0.6884, 0.9289], ["O", 0.3181, 0.4964, 0.7046], ["Lu", 0.9959, 0.4764, 0.7462], ["O", 0.7882, 0.8569, 0.7666], ["O", 0.9996, 0.9457, 0.8535], ["Ti", 0.9995, 0.6679, 0.6862], ["O", 0.9808, 0.1538, 0.9036], ["Ti", 0.1929, 0.5219, 0.6834], ["Ti", 0.8364, 0.3476, 0.6837], ["Lu", 0.147, 0.1618, 0.9332], ["O", 0.854, 0.2082, 0.6605], ["O", 0.7103, 0.5324, 0.752], ["O", 0.9948, 0.7904, 0.7116], ["O", 0.3171, 0.6851, 0.6609], ["Ti", 0.3398, 0.8428, 0.6912], ["O", 0.8243, 0.1766, 0.9608], ["Ti", 0.5817, 0.0213, 0.8841], ["O", 0.5666, 0.1711, 0.8515], ["O", 0.7304, 0.0339, 0.7522], ["O", 0.1805, 0.3632, 0.6593], ["O", 0.3728, 0.3143, 0.7652], ["Lu", 0.4069, 0.185, 0.8748], ["O", 0.3317, 0.1328, 0.81], ["Lu", 0.1281, 0.9956, 0.6945], ["O", 0.4922, 0.3555, 0.7105], ["Ti", 0.1681, 0.6681, 0.9405], ["O", 0.461, 0.8476, 0.7155], ["O", 0.5315, 0.9289, 0.8457], ["O", 0.6595, 0.8313, 0.9587], ["O", 0.7628, 0.5833, 0.8533], ["O", 0.5152, 0.8078, 0.7895], ["Lu", 0.5879, 0.7912, 0.7439], ["O", 0.4636, 0.9926, 0.664], ["Lu", 0.0224, 0.3168, 0.8084], ["O", 0.9477, 0.7926, 0.8019], ["Lu", 0.0009, 0.1826, 0.6871], ["O", 0.4584, 0.0531, 0.9058], ["O", 0.9444, 0.016, 0.7174], ["Lu", 0.8834, 0.7343, 0.7538], ["O", 0.1478, 0.832, 0.6631], ["Ti", 0.2283, 0.5666, 0.8677], ["O", 0.311, 0.9876, 0.7133], ["O", 0.7878, 0.5056, 0.9209], ["Lu", 0.0955, 0.6779, 0.8085], ["Lu", 0.7018, 0.9564, 0.8131], ["O", 0.3019, 0.8933, 0.7952], ["O", 0.6811, 0.8202, 0.6595], ["Ti", 0.9385, 0.2528, 0.8768], ["Ti", 0.1187, 0.9065, 0.8771], ["O", 0.4164, 0.5888, 0.7581], ["O", 0.5814, 0.3675, 0.7978], ["O", 0.3512, 0.1991, 0.6632], ["O", 0.4402, 0.5357, 0.8149], ["Ti", 0.3729, 0.6299, 0.7943], ["O", 0.5336, 0.5275, 0.9591], ["O", 0.5, 0.0223, 0.962], ["O", 0.0199, 0.2468, 0.7565], ["O", 0.8367, 0.1868, 0.8419], ["O", 0.2064, 0.0823, 0.8951], ["Ti", 0.6773, 0.6734, 0.6765], ["Ti", 0.4681, 0.1418, 0.9424], ["O", 0.3231, 0.668, 0.9568], ["O", 0.0289, 0.0397, 0.6594], ["O", 0.042, 0.7415, 0.8495], ["O", 0.6773, 0.7028, 0.7139], ["Ti", 0.4268, 0.9979, 0.8258], ["Lu", 0.3059, 0.042, 0.7634], ["O", 0.51, 0.5129, 0.6608], ["O", 0.8814, 0.508, 0.7079], ["O", 0.0147, 0.5126, 0.9581]]}, "structure_after_r2scan": {"lattice_angstrom": [[9.567, 5.524, 0.0], [-9.567, 5.524, 0.0], [0.0, 0.0, 45.216]], "sites_fractional": [["Ga", 0.0035, 0.5016, 0.6192], ["Ga", 0.1665, 0.835, 0.6218], ["Ga", 0.005, 0.0055, 0.6206], ["Ga", 0.1698, 0.3377, 0.6188], ["Ga", 0.337, 0.6719, 0.6202], ["Ga", 0.3362, 0.1702, 0.6219], ["Ga", 0.5034, 0.5025, 0.6194], ["Ga", 0.6711, 0.8355, 0.6205], ["Ga", 0.498, 0.9994, 0.623], ["Ga", 0.6692, 0.3338, 0.6211], ["Ga", 0.8382, 0.6679, 0.6203], ["Ga", 0.8362, 0.1711, 0.6208], ["N", 0.1691, 0.6707, 0.6062], ["N", 0.3333, 0.002, 0.6076], ["N", 0.1732, 0.1723, 0.606], ["N", 0.3382, 0.5057, 0.606], ["N", 0.5043, 0.8377, 0.6071], ["N", 0.5037, 0.3346, 0.6068], ["N", 0.6712, 0.6679, 0.6059], ["N", 0.8366, 0.0045, 0.6069], ["N", 0.6655, 0.1649, 0.6074], ["N", 0.8346, 0.4996, 0.6063], ["N", 0.0018, 0.8364, 0.6066], ["N", 0.0021, 0.3352, 0.6053], ["Ga", 0.167, 0.6676, 0.5632], ["Ga", 0.3333, 0.0003, 0.564], ["Ga", 0.168, 0.1673, 0.5631], ["Ga", 0.3341, 0.5011, 0.5629], ["Ga", 0.5008, 0.8345, 0.5636], ["Ga", 0.5004, 0.333, 0.5634], ["Ga", 0.6675, 0.6669, 0.5631], ["Ga", 0.8339, 0.0008, 0.5635], ["Ga", 0.6661, 0.1658, 0.5638], ["Ga", 0.8331, 0.4998, 0.5632], ["Ga", 0.0004, 0.8338, 0.5634], ["Ga", 0.0, 0.3334, 0.5627], ["N", 0.0, 0.5, 0.5489], ["N", 0.1667, 0.8333, 0.5489], ["N", 0.0, 0.0, 0.5489], ["N", 0.1667, 0.3333, 0.5489], ["N", 0.3333, 0.6667, 0.5489], ["N", 0.3333, 0.1667, 0.5489], ["N", 0.5, 0.5, 0.5489], ["N", 0.6667, 0.8333, 0.5489], ["N", 0.5, 0.0, 0.5489], ["N", 0.6667, 0.3333, 0.5489], ["N", 0.8333, 0.6667, 0.5489], ["N", 0.8333, 0.1667, 0.5489], ["Ga", 0.0, 0.5, 0.5056], ["Ga", 0.1667, 0.8333, 0.5056], ["Ga", 0.0, 0.0, 0.5056], ["Ga", 0.1667, 0.3333, 0.5056], ["Ga", 0.3333, 0.6667, 0.5056], ["Ga", 0.3333, 0.1667, 0.5056], ["Ga", 0.5, 0.5, 0.5056], ["Ga", 0.6667, 0.8333, 0.5056], ["Ga", 0.5, 0.0, 0.5056], ["Ga", 0.6667, 0.3333, 0.5056], ["Ga", 0.8333, 0.6667, 0.5056], ["Ga", 0.8333, 0.1667, 0.5056], ["N", 0.1667, 0.6667, 0.4915], ["N", 0.3333, 1.0, 0.4915], ["N", 0.1667, 0.1667, 0.4915], ["N", 0.3333, 0.5, 0.4915], ["N", 0.5, 0.8333, 0.4915], ["N", 0.5, 0.3333, 0.4915], ["N", 0.6667, 0.6667, 0.4915], ["N", 0.8333, 1.0, 0.4915], ["N", 0.6667, 0.1667, 0.4915], ["N", 0.8333, 0.5, 0.4915], ["N", 0.0, 0.8333, 0.4915], ["N", 1.0, 0.3333, 0.4915], ["Ga", 0.1667, 0.6667, 0.4482], ["Ga", 0.3333, 1.0, 0.4482], ["Ga", 0.1667, 0.1667, 0.4482], ["Ga", 0.3333, 0.5, 0.4482], ["Ga", 0.5, 0.8333, 0.4482], ["Ga", 0.5, 0.3333, 0.4482], ["Ga", 0.6667, 0.6667, 0.4482], ["Ga", 0.8333, 1.0, 0.4482], ["Ga", 0.6667, 0.1667, 0.4482], ["Ga", 0.8333, 0.5, 0.4482], ["Ga", 0.0, 0.8333, 0.4482], ["Ga", 1.0, 0.3333, 0.4482], ["N", 0.0, 0.5, 0.434], ["N", 0.1667, 0.8333, 0.434], ["N", 0.0, 0.0, 0.434], ["N", 0.1667, 0.3333, 0.434], ["N", 0.3333, 0.6667, 0.434], ["N", 0.3333, 0.1667, 0.434], ["N", 0.5, 0.5, 0.434], ["N", 0.6667, 0.8333, 0.434], ["N", 0.5, 0.0, 0.434], ["N", 0.6667, 0.3333, 0.434], ["N", 0.8333, 0.6667, 0.434], ["N", 0.8333, 0.1667, 0.434], ["Ga", 0.0, 0.5, 0.3908], ["Ga", 0.1667, 0.8333, 0.3908], ["Ga", 0.0, 0.0, 0.3908], ["Ga", 0.1667, 0.3333, 0.3908], ["Ga", 0.3333, 0.6667, 0.3908], ["Ga", 0.3333, 0.1667, 0.3908], ["Ga", 0.5, 0.5, 0.3908], ["Ga", 0.6667, 0.8333, 0.3908], ["Ga", 0.5, 0.0, 0.3908], ["Ga", 0.6667, 0.3333, 0.3908], ["Ga", 0.8333, 0.6667, 0.3908], ["Ga", 0.8333, 0.1667, 0.3908], ["N", 0.1667, 0.6667, 0.3766], ["N", 0.3333, 1.0, 0.3766], ["N", 0.1667, 0.1667, 0.3766], ["N", 0.3333, 0.5, 0.3766], ["N", 0.5, 0.8333, 0.3766], ["N", 0.5, 0.3333, 0.3766], ["N", 0.6667, 0.6667, 0.3766], ["N", 0.8333, 1.0, 0.3766], ["N", 0.6667, 0.1667, 0.3766], ["N", 0.8333, 0.5, 0.3766], ["N", 0.0, 0.8333, 0.3766], ["N", 1.0, 0.3333, 0.3766], ["H", 0.3333, 1.0, 0.354], ["H", 0.1667, 0.1667, 0.354], ["H", 0.3333, 0.5, 0.354], ["H", 0.5, 0.8333, 0.354], ["H", 0.6667, 0.6667, 0.354], ["H", 0.6667, 0.1667, 0.354], ["H", 0.8333, 0.5, 0.354], ["H", 0.0, 0.8333, 0.354], ["H", 1.0, 0.3333, 0.354], ["Ga", 0.0031, 0.5002, 0.9993], ["Ga", 0.169, 0.8322, 0.9999], ["Ga", 0.992, 0.9983, 0.9981], ["Ga", 0.1676, 0.3319, 0.9963], ["Ga", 0.3299, 0.6655, 0.997], ["Ga", 0.3253, 0.16, 0.0012], ["Ga", 0.4984, 0.497, 0.9984], ["Ga", 0.6621, 0.8299, 0.9991], ["Ga", 0.4988, 0.9981, 0.0022], ["Ga", 0.6572, 0.3243, 0.0003], ["Ga", 0.8316, 0.6655, 0.0066], ["Ga", 0.8314, 0.1645, 0.0011], ["N", 0.1656, 0.6641, 0.0143], ["N", 0.3304, 0.9969, 0.0155], ["N", 0.1602, 0.1622, 0.0138], ["N", 0.3338, 0.5008, 0.0124], ["N", 0.4953, 0.8286, 0.0138], ["N", 0.4944, 0.3298, 0.0139], ["N", 0.6644, 0.6642, 0.0145], ["N", 0.8277, 0.9955, 0.0145], ["N", 0.666, 0.1663, 0.0156], ["N", 0.83, 0.4952, 0.0126], ["N", 0.0, 0.8334, 0.0132], ["N", 0.0014, 0.3337, 0.0133], ["Ga", 0.1676, 0.6664, 0.0571], ["Ga", 0.3331, 0.9999, 0.0579], ["Ga", 0.1655, 0.1667, 0.0567], ["Ga", 0.3327, 0.5001, 0.0559], ["Ga", 0.4987, 0.8319, 0.0569], ["Ga", 0.4988, 0.3331, 0.0571], ["Ga", 0.6644, 0.6665, 0.0579], ["Ga", 0.8326, 0.9993, 0.0572], ["Ga", 0.6668, 0.1664, 0.058], ["Ga", 0.8332, 0.4976, 0.0576], ["Ga", 0.0022, 0.8359, 0.0575], ["Ga", 0.0013, 0.3334, 0.0566], ["N", 0.0, 0.5, 0.0716], ["N", 0.1667, 0.8333, 0.0716], ["N", 0.0, 0.0, 0.0716], ["N", 0.1667, 0.3333, 0.0716], ["N", 0.3333, 0.6667, 0.0716], ["N", 0.3333, 0.1667, 0.0716], ["N", 0.5, 0.5, 0.0716], ["N", 0.6667, 0.8333, 0.0716], ["N", 0.5, 0.0, 0.0716], ["N", 0.6667, 0.3333, 0.0716], ["N", 0.8333, 0.6667, 0.0716], ["N", 0.8333, 0.1667, 0.0716], ["Ga", 0.0, 0.5, 0.1149], ["Ga", 0.1667, 0.8333, 0.1149], ["Ga", 0.0, 0.0, 0.1149], ["Ga", 0.1667, 0.3333, 0.1149], ["Ga", 0.3333, 0.6667, 0.1149], ["Ga", 0.3333, 0.1667, 0.1149], ["Ga", 0.5, 0.5, 0.1149], ["Ga", 0.6667, 0.8333, 0.1149], ["Ga", 0.5, 0.0, 0.1149], ["Ga", 0.6667, 0.3333, 0.1149], ["Ga", 0.8333, 0.6667, 0.1149], ["Ga", 0.8333, 0.1667, 0.1149], ["N", 0.1667, 0.6667, 0.129], ["N", 0.3333, 1.0, 0.129], ["N", 0.1667, 0.1667, 0.129], ["N", 0.3333, 0.5, 0.129], ["N", 0.5, 0.8333, 0.129], ["N", 0.5, 0.3333, 0.129], ["N", 0.6667, 0.6667, 0.129], ["N", 0.8333, 1.0, 0.129], ["N", 0.6667, 0.1667, 0.129], ["N", 0.8333, 0.5, 0.129], ["N", 0.0, 0.8333, 0.129], ["N", 1.0, 0.3333, 0.129], ["Ga", 0.1667, 0.6667, 0.1723], ["Ga", 0.3333, 1.0, 0.1723], ["Ga", 0.1667, 0.1667, 0.1723], ["Ga", 0.3333, 0.5, 0.1723], ["Ga", 0.5, 0.8333, 0.1723], ["Ga", 0.5, 0.3333, 0.1723], ["Ga", 0.6667, 0.6667, 0.1723], ["Ga", 0.8333, 1.0, 0.1723], ["Ga", 0.6667, 0.1667, 0.1723], ["Ga", 0.8333, 0.5, 0.1723], ["Ga", 0.0, 0.8333, 0.1723], ["Ga", 1.0, 0.3333, 0.1723], ["N", 0.0, 0.5, 0.1865], ["N", 0.1667, 0.8333, 0.1865], ["N", 0.0, 0.0, 0.1865], ["N", 0.1667, 0.3333, 0.1865], ["N", 0.3333, 0.6667, 0.1865], ["N", 0.3333, 0.1667, 0.1865], ["N", 0.5, 0.5, 0.1865], ["N", 0.6667, 0.8333, 0.1865], ["N", 0.5, 0.0, 0.1865], ["N", 0.6667, 0.3333, 0.1865], ["N", 0.8333, 0.6667, 0.1865], ["N", 0.8333, 0.1667, 0.1865], ["Ga", 0.0, 0.5, 0.2298], ["Ga", 0.1667, 0.8333, 0.2298], ["Ga", 0.0, 0.0, 0.2298], ["Ga", 0.1667, 0.3333, 0.2298], ["Ga", 0.3333, 0.6667, 0.2298], ["Ga", 0.3333, 0.1667, 0.2298], ["Ga", 0.5, 0.5, 0.2298], ["Ga", 0.6667, 0.8333, 0.2298], ["Ga", 0.5, 0.0, 0.2298], ["Ga", 0.6667, 0.3333, 0.2298], ["Ga", 0.8333, 0.6667, 0.2298], ["Ga", 0.8333, 0.1667, 0.2298], ["N", 0.1667, 0.6667, 0.2439], ["N", 0.3333, 1.0, 0.2439], ["N", 0.1667, 0.1667, 0.2439], ["N", 0.3333, 0.5, 0.2439], ["N", 0.5, 0.8333, 0.2439], ["N", 0.5, 0.3333, 0.2439], ["N", 0.6667, 0.6667, 0.2439], ["N", 0.8333, 1.0, 0.2439], ["N", 0.6667, 0.1667, 0.2439], ["N", 0.8333, 0.5, 0.2439], ["N", 0.0, 0.8333, 0.2439], ["N", 1.0, 0.3333, 0.2439], ["H", 0.3333, 1.0, 0.2665], ["H", 0.1667, 0.1667, 0.2665], ["H", 0.3333, 0.5, 0.2665], ["H", 0.5, 0.8333, 0.2665], ["H", 0.6667, 0.6667, 0.2665], ["H", 0.6667, 0.1667, 0.2665], ["H", 0.8333, 0.5, 0.2665], ["H", 0.0, 0.8333, 0.2665], ["H", 1.0, 0.3333, 0.2665], ["O", 0.8394, 0.6588, 0.6619], ["O", 0.5944, 0.0792, 0.7974], ["O", 0.1743, 0.8115, 0.96], ["O", 0.1, 0.9921, 0.7639], ["O", 0.8258, 0.2978, 0.778], ["O", 0.7359, 0.2279, 0.7153], ["O", 0.6186, 0.5969, 0.9046], ["O", 0.3148, 0.1329, 0.9602], ["O", 0.588, 0.8699, 0.9046], ["Ti", 0.873, 0.7487, 0.8385], ["Lu", 0.8313, 0.3307, 0.9349], ["O", 0.2117, 0.2208, 0.7084], ["Ti", 0.3906, 0.3121, 0.8099], ["O", 0.483, 0.2942, 0.9138], ["O", 0.4484, 0.344, 0.8491], ["Lu", 0.7867, 0.9979, 0.9328], ["O", 0.0593, 0.7447, 0.9075], ["Lu", 0.1015, 0.021, 0.8124], ["Ti", 0.3722, 0.347, 0.6868], ["O", 0.0021, 0.5012, 0.6601], ["O", 0.0547, 0.3814, 0.709], ["O", 0.2634, 0.6233, 0.8321], ["Lu", 0.9287, 0.551, 0.8781], ["Ti", 0.5584, 0.3574, 0.7567], ["Lu", 0.7228, 0.2946, 0.8219], ["O", 0.3921, 0.5633, 0.8827], ["O", 0.7182, 0.7744, 0.8382], ["O", 0.2004, 0.2477, 0.8119], ["O", 0.938, 0.4522, 0.8314], ["Ti", 0.6164, 0.464, 0.9276], ["O", 0.9484, 0.3807, 0.8954], ["Lu", 0.236, 0.377, 0.7459], ["O", 0.1543, 0.4844, 0.7814], ["O", 0.1077, 0.3433, 0.858], ["Ti", 0.6828, 0.1477, 0.759], ["O", 0.1738, 0.6625, 0.7038], ["O", 0.2937, 0.9519, 0.8553], ["O", 0.5193, 0.1638, 0.7476], ["Lu", 0.5634, 0.568, 0.8568], ["O", 0.9682, 0.996, 0.9579], ["O", 0.6809, 0.3174, 0.6626], ["O", 0.0203, 0.6358, 0.7661], ["Lu", 0.5148, 0.1621, 0.6954], ["O", 0.7411, 0.1405, 0.9018], ["O", 0.1892, 0.6182, 0.898], ["Ti", 0.9339, 0.0276, 0.757], ["O", 0.183, 0.3206, 0.9572], ["O", 0.6351, 0.3047, 0.9589], ["O", 0.9304, 0.0532, 0.8028], ["Lu", 0.4888, 0.6698, 0.9283], ["O", 0.3339, 0.4933, 0.7036], ["Lu", 0.9815, 0.4503, 0.7479], ["O", 0.7905, 0.8415, 0.7662], ["O", 0.0045, 0.9221, 0.8563], ["Ti", 0.0086, 0.6632, 0.6868], ["O", 0.9707, 0.1231, 0.9031], ["Ti", 0.2037, 0.5157, 0.684], ["Ti", 0.8349, 0.3436, 0.6834], ["Lu", 0.1395, 0.144, 0.9332], ["O", 0.8578, 0.2052, 0.6614], ["O", 0.7145, 0.512, 0.7525], ["O", 1.0, 0.7815, 0.7128], ["O", 0.3246, 0.6805, 0.6609], ["Ti", 0.3455, 0.8349, 0.6905], ["O", 0.8209, 0.1646, 0.961], ["Ti", 0.5764, 0.0085, 0.8846], ["O", 0.5645, 0.1532, 0.853], ["O", 0.7297, 0.0195, 0.7533], ["O", 0.1793, 0.3594, 0.6594], ["O", 0.3827, 0.3298, 0.7659], ["Lu", 0.4015, 0.1688, 0.875], ["O", 0.3359, 0.11, 0.8067], ["Lu", 0.1291, 0.9881, 0.6951], ["O", 0.4968, 0.3424, 0.7111], ["Ti", 0.1529, 0.671, 0.9373], ["O", 0.4663, 0.8441, 0.7159], ["O", 0.5273, 0.912, 0.8465], ["O", 0.6493, 0.8171, 0.9591], ["O", 0.7647, 0.5663, 0.8535], ["O", 0.5241, 0.7915, 0.7916], ["Lu", 0.5869, 0.7802, 0.7444], ["O", 0.4691, 0.9879, 0.6638], ["Lu", 0.0243, 0.2858, 0.8091], ["O", 0.9489, 0.7764, 0.8028], ["Lu", 0.0045, 0.1786, 0.6883], ["O", 0.4546, 0.0416, 0.9066], ["O", 0.9502, 0.008, 0.7175], ["Lu", 0.8853, 0.7165, 0.7547], ["O", 0.1485, 0.8265, 0.6629], ["Ti", 0.2313, 0.5348, 0.8681], ["O", 0.3124, 0.9767, 0.7124], ["O", 0.785, 0.4843, 0.9166], ["Lu", 0.0952, 0.6493, 0.8097], ["Lu", 0.7079, 0.9403, 0.815], ["O", 0.2986, 0.8613, 0.7965], ["O", 0.6806, 0.8135, 0.6603], ["Ti", 0.9345, 0.2275, 0.8769], ["Ti", 0.1285, 0.881, 0.8785], ["O", 0.4001, 0.5871, 0.7574], ["O", 0.5816, 0.3437, 0.7974], ["O", 0.3563, 0.1924, 0.6633], ["O", 0.4429, 0.5183, 0.8138], ["Ti", 0.3743, 0.6176, 0.7959], ["O", 0.5343, 0.5174, 0.9585], ["O", 0.5004, 0.0208, 0.9625], ["O", 0.0224, 0.2258, 0.759], ["O", 0.8302, 0.1613, 0.8416], ["O", 0.2031, 0.054, 0.8976], ["Ti", 0.6796, 0.6669, 0.677], ["Ti", 0.4661, 0.1369, 0.9423], ["O", 0.3132, 0.6638, 0.9554], ["O", 0.0327, 0.0375, 0.6599], ["O", 0.0465, 0.7242, 0.8501], ["O", 0.6738, 0.6879, 0.7147], ["Ti", 0.4294, 0.9805, 0.825], ["Lu", 0.303, 0.002, 0.7627], ["O", 0.5155, 0.5048, 0.6607], ["O", 0.8897, 0.5014, 0.7085], ["O", 0.0086, 0.5138, 0.9575]]}, "definitions": "The barrier for holes is the channel's valence edge less the insulator's, and that for electrons is the insulator's conduction edge less the channel's. By our own rule, the glass's valence edge passes over one filled level for every 20 anions, which in oxides usually puts it 0.2 to 0.7 eV under the highest, and with nitrogen can put it further. Its conduction edge passes over up to as many empty levels that are spread over fewer than ten atoms.", "run_times": ["r²SCAN and HSE06 on the channel's crystal (4 atoms): 11 s on 16 vCPUs (Intel Xeon).", "melt, quench and vibrations of the glass with PET-MAD, 6 runs (99 atoms): 844 to 4,492 s each on 4 vCPUs (AMD EPYC, Intel Xeon).", "r²SCAN relaxation of the glass in the DFT code, 6 runs (99 atoms): 146 to 550 s each on 16 vCPUs (AMD EPYC, Intel Xeon).", "levels of the glass in the DFT code, once with HSE06 and twice with dielectric-dependent PBE0, 6 runs (99 atoms): 419 to 1,345 s each on 16 vCPUs (AMD EPYC, Intel Xeon).", "melt and quench of the insulator on the channel with PET-MAD, 10 runs (287 atoms): 708 to 1,619 s each on 16 vCPUs (AMD EPYC, Intel Xeon).", "r²SCAN relaxation of the stack in the DFT code, 10 runs (377 atoms): 442 to 750 s each on 16 vCPUs (AMD EPYC, Intel Xeon)."]}